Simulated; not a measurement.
{"material": "P2₁/c Pt₅Se₄(001) on Im-3m W(110)", "family": "joints between two conductors", "design": {"substrate": "W", "film": "Pt5Se4", "fit": 1}, "method": "One abrupt interface between two stoichiometric slabs in vacuum, at 0 K, with the film strained to the substrate. Indices are on the axes of each space group's standard setting. Each crystal was relaxed beforehand in r²SCAN+rVV10 in VASP. The learned potential PET-MAD ranked its faces and endings, and with D3 chose the arrangement, and but for magnetic metals and some other magnets set the film's thinning and inner displacements and each slab's far face, which DFT holds as they are. r²SCAN+rVV10 in our DFT code (PAW, 480 eV, dipole correction) relaxed up to 6 Å on each side of the interface, and the same atoms of each slab alone, for up to three pairs of endings. The values are those of the pair with the highest work of separation less the cost of its two cuts, which is the potential's less what the bare slabs gain in DFT.", "check_against_measurements": {"summary": "The works were compared with published values for 30 pairs. The 6 pairs of solid elements, whose values rest on estimated surface energies, were 0.27 J/m² off (root mean square), but the 24 of a metal on a carbide, nitride or boride, mostly measured as liquid drops and then raised by 28% (the median by which the solid metals' calculated surface energies exceed their liquids' measured surface tensions), were 1.3 J/m² too high on average, and their differences hardly beat predicting none (1.15 against 1.26 J/m²). The work functions of 41 faces, nearly all of elements, were 0.31 eV off, and 0.11 eV too low on average. Works between other compounds, and the distance, are unchecked. About a fifth of the library was added after this comparison: most of its magnets, ordered alloys and semimetals, every crystal of over 24 atoms, and those with Pr, Nd or a noble gas.", "properties": {"work of separation": {"bar": "missed, with an error in a change of 1.18 J/m², against a bar of 0.45 and 1.44 for predicting no change", "least_change_taken_as_resolved": "1.45 J/m²"}, "contact potential": {"bar": "missed, with an error in a change of 0.41 eV, against a bar of 0.30 and 0.82 for predicting no change", "least_change_taken_as_resolved": "0.45 eV"}}}, "warnings": ["Nothing tests how far the two crystals would react in time, or whether this interface could be grown. Other faces, endings or oxygen contents can give very different values."], "substrate": {"formula": "W", "space_group": "Im-3m", "lattice_lengths_A": [3.159, 3.159, 3.159], "face": "(110)", "cells_in_the_ending": 1, "outer_planes_before_relaxing": "W, W at 2.2 Å", "bare_work_function_eV": 4.96}, "film": {"formula": "Pt5Se4", "space_group": "P2_1/c", "lattice_lengths_A": [6.603, 4.636, 11.174], "face": "(001)", "cells_in_the_ending": 1, "outer_planes_before_relaxing": "Pt, Se₂ at 0.3 Å, Pt₃ at 1.9 Å", "on_the_relaxed_bare_face": "each element's outermost atom lies at a depth of 0.0 Å for Se and 0.0 Å for Pt", "note": "The lattice lengths are the unstrained crystal's, and the bare levels the strained film's.", "bare_work_function_eV": 5.45}, "fit": "2 cells of Pt₅Se₄(001) on 9 of W(110), with [110] along [1-15], in 63.5 Å² and 108 atoms; the film is strained by +2.2% and +1.5% in the plane and −1.9% along its normal", "values": {"work_of_separation_J_per_m2": 2.79, "shortest_distance_across_A": 2.6, "contact_potential_eV": 0.49}, "standard_errors": {}, "definitions": {"work_of_separation_J_per_m2": "The energy to part the interface into two relaxed slabs, with the film still strained.", "shortest_distance_across_A": "The shortest distance between an atom of the substrate and one of the film.", "contact_potential_eV": "The film's work function less the substrate's, on the bare faces that join."}, "search": ["the learned potential PET-MAD, with D3's dispersion, relaxed 32 placings, and has a work of separation of 3.06 J/m² for this one", "Pt₅Se₄ ends, before relaxing and in one cell of its face, in Pt, Se₂ at 0.3 Å, Pt₃ at 1.9 Å"], "other_endings": [], "bonding": "shortest distance across 2.60 Å (Pt–W, the film's atom first); contacts within 1.17 times their covalent radii and 0.7 Å of both atoms' shortest: Pt–W 9.4 per nm² at 2.60–3.07 Å, Se–W 15.7 per nm² at 2.61–3.10 Å", "structure": {"cell_A": [[-2.736, -7.738, 0.0], [8.207, 0.0, 0.0], [0.0, 0.0, 40.32]], "symbols": "W W W W W W W W W W W W W W W W W W W W W W W W W W W W W W W W W W W W W W W W W W W W W W W W W W W W W W Pt Se Se Pt Pt Pt Se Se Pt Pt Se Se Pt Pt Pt Se Se Pt Pt Se Se Pt Pt Pt Se Se Pt Pt Se Se Pt Pt Pt Se Se Pt Pt Se Se Pt Pt Pt Se Se Pt Pt Se Se Pt Pt Pt Se Se Pt", "substrate_atoms": 54, "positions_from_the_learned_potential_A": [[0.0, -3.87, 6.5], [-0.91, -5.16, 8.66], [0.0, -3.87, 10.88], [-0.91, -5.16, 13.13], [-0.0, -3.86, 15.37], [-0.91, -5.14, 17.55], [2.74, -3.87, 6.5], [1.82, -5.16, 8.66], [2.74, -3.87, 10.88], [1.82, -5.16, 13.12], [2.71, -3.87, 15.35], [1.82, -5.18, 17.53], [1.82, -1.29, 6.5], [0.91, -2.58, 8.66], [1.82, -1.29, 10.88], [0.91, -2.58, 13.12], [1.81, -1.3, 15.35], [0.89, -2.62, 17.68], [-1.82, -6.45, 6.5], [-2.73, -7.74, 8.66], [-1.82, -6.45, 10.88], [5.47, -7.74, 13.12], [-1.82, -6.45, 15.37], [-2.73, -7.73, 17.57], [5.47, -3.87, 6.5], [4.56, -5.16, 8.66], [5.47, -3.87, 10.88], [4.56, -5.16, 13.12], [5.46, -3.88, 15.35], [4.55, -5.14, 17.55], [4.56, -1.29, 6.5], [3.65, -2.58, 8.66], [4.56, -1.29, 10.88], [3.65, -2.58, 13.12], [4.57, -1.29, 15.34], [3.6, -2.57, 17.49], [0.91, -6.45, 6.5], [0.0, -7.74, 8.66], [0.91, -6.45, 10.88], [-0.0, -7.74, 13.12], [0.92, -6.44, 15.36], [2.75, -0.04, 17.47], [7.3, -1.29, 6.5], [6.38, -2.58, 8.66], [7.3, -1.29, 10.88], [6.38, -2.58, 13.12], [7.31, -1.3, 15.35], [6.37, -2.57, 17.5], [3.65, -6.45, 6.5], [2.74, -7.74, 8.66], [3.65, -6.45, 10.88], [2.74, -7.74, 13.12], [3.65, -6.45, 15.37], [5.47, -0.01, 17.56], [-1.55, -5.58, 33.8], [4.23, -5.57, 33.82], [6.36, -1.72, 33.7], [3.93, -3.71, 32.16], [6.63, -3.59, 32.12], [1.14, -3.64, 32.19], [-1.3, -5.6, 30.64], [0.85, -1.72, 30.64], [6.62, -1.69, 30.32], [5.24, -5.56, 28.67], [1.69, -4.0, 28.37], [6.09, -3.27, 28.29], [3.42, -4.94, 26.83], [-1.14, -6.25, 26.81], [-0.23, -3.7, 26.78], [5.31, -5.37, 25.33], [6.97, -0.77, 25.25], [6.15, -3.08, 24.95], [4.75, -6.92, 23.34], [-0.35, -3.06, 23.04], [4.51, -3.04, 22.91], [7.49, -1.14, 21.54], [4.72, -5.0, 21.49], [-0.76, -4.97, 21.48], [4.71, -6.99, 19.95], [-0.8, -3.03, 19.81], [4.88, -3.03, 19.7], [3.92, -1.71, 33.8], [1.5, -1.7, 33.82], [0.89, -5.59, 33.7], [-1.54, -7.57, 32.16], [1.16, -7.46, 32.12], [3.88, -7.51, 32.19], [4.17, -1.73, 30.64], [3.59, -5.59, 30.64], [1.15, -5.55, 30.32], [2.51, -1.69, 28.67], [7.16, -0.13, 28.37], [0.62, -7.14, 28.29], [0.68, -1.07, 26.83], [4.33, -2.39, 26.81], [2.5, -7.57, 26.78], [2.57, -1.5, 25.33], [1.5, -4.64, 25.25], [0.67, -6.95, 24.95], [2.1, -3.06, 23.33], [2.32, -6.87, 22.95], [-1.02, -6.89, 22.95], [2.03, -4.94, 21.42], [2.01, -1.1, 21.51], [4.73, -1.08, 21.46], [2.36, -2.96, 19.9], [1.44, -6.88, 19.67], [-1.07, -6.91, 19.69]], "relaxed_positions_A": [[0.0, -3.87, 6.5], [-0.91, -5.16, 8.66], [0.0, -3.87, 10.88], [-0.91, -5.16, 13.13], [-0.0, -3.86, 15.36], [-0.91, -5.14, 17.57], [2.74, -3.87, 6.5], [1.82, -5.16, 8.66], [2.74, -3.87, 10.88], [1.83, -5.16, 13.12], [2.72, -3.86, 15.34], [1.82, -5.16, 17.52], [1.82, -1.29, 6.5], [0.91, -2.58, 8.66], [1.82, -1.29, 10.88], [0.91, -2.58, 13.12], [1.81, -1.29, 15.35], [0.92, -2.6, 17.64], [-1.82, -6.45, 6.5], [-2.73, -7.74, 8.66], [-1.82, -6.45, 10.88], [5.47, -7.74, 13.12], [-1.82, -6.44, 15.38], [-2.73, -7.72, 17.59], [5.47, -3.87, 6.5], [4.56, -5.16, 8.66], [5.47, -3.87, 10.88], [4.56, -5.16, 13.12], [5.47, -3.88, 15.37], [4.54, -5.15, 17.56], [4.56, -1.29, 6.5], [3.65, -2.58, 8.66], [4.56, -1.29, 10.88], [3.65, -2.58, 13.12], [4.57, -1.29, 15.34], [3.61, -2.59, 17.5], [0.91, -6.45, 6.5], [0.0, -7.74, 8.66], [0.91, -6.45, 10.88], [-0.0, -7.74, 13.12], [0.92, -6.44, 15.35], [2.74, -0.02, 17.46], [7.3, -1.29, 6.5], [6.38, -2.58, 8.66], [7.3, -1.29, 10.88], [6.38, -2.58, 13.12], [7.3, -1.29, 15.35], [6.37, -2.56, 17.52], [3.65, -6.45, 6.5], [2.74, -7.74, 8.66], [3.65, -6.45, 10.88], [2.74, -7.73, 13.12], [3.65, -6.45, 15.37], [5.47, -0.01, 17.54], [-1.56, -5.58, 33.92], [4.22, -5.57, 33.93], [6.35, -1.72, 33.81], [3.92, -3.71, 32.28], [6.63, -3.59, 32.23], [1.13, -3.64, 32.31], [-1.31, -5.6, 30.75], [0.84, -1.72, 30.75], [6.62, -1.69, 30.43], [5.23, -5.56, 28.79], [1.68, -4.0, 28.48], [6.08, -3.27, 28.4], [3.41, -4.94, 26.95], [-1.15, -6.26, 26.93], [-0.24, -3.7, 26.89], [5.3, -5.37, 25.45], [6.96, -0.77, 25.36], [6.14, -3.08, 25.06], [4.73, -6.93, 23.41], [-0.37, -3.08, 23.11], [4.52, -3.11, 23.03], [7.51, -1.15, 21.61], [4.72, -5.03, 21.55], [-0.76, -5.02, 21.57], [4.79, -7.0, 20.03], [-0.86, -3.08, 19.88], [4.83, -3.02, 19.76], [3.91, -1.72, 33.92], [1.49, -1.7, 33.93], [0.88, -5.59, 33.81], [-1.55, -7.58, 32.28], [1.15, -7.46, 32.23], [3.87, -7.51, 32.31], [4.17, -1.73, 30.75], [3.58, -5.59, 30.75], [1.14, -5.56, 30.43], [2.5, -1.69, 28.79], [7.15, -0.13, 28.48], [0.61, -7.14, 28.4], [0.67, -1.07, 26.95], [4.32, -2.39, 26.93], [2.49, -7.57, 26.89], [2.56, -1.5, 25.45], [1.49, -4.64, 25.36], [0.67, -6.95, 25.06], [2.09, -3.07, 23.39], [2.29, -6.87, 22.99], [-1.01, -6.89, 23.09], [2.03, -4.9, 21.47], [2.06, -1.05, 21.62], [4.77, -1.16, 21.62], [2.32, -2.87, 19.98], [1.49, -6.78, 19.63], [-1.02, -6.94, 19.72]], "largest_force_eV_per_A": 0.076}, "run_times": ["structure search with the learned potential PET-MAD and D3 (108 atoms): 141 s on 16 vCPUs (AMD EPYC).", "r²SCAN+rVV10 relaxation of a slab in our DFT code, 3 runs (54 to 108 atoms): 33 to 168 s each on 16 vCPUs (AMD EPYC).", "r²SCAN+rVV10 single point of a slab in our DFT code, 3 runs (54 to 108 atoms): 63 to 217 s each on 16 vCPUs (AMD EPYC)."]}